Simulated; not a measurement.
{"formula": "NbNiB2", "space_group": "Pnma", "property": "surface energy and work function", "of": {"face": "(0 0 1)", "termination": "B, with Nb at 0.29 Å beneath it as cut"}, "method": {"name": "r²SCAN on a slab", "program": "dft", "known_error": "In our r²SCAN tests, work functions were 0.2 eV too low on average and up to 0.7 (37 faces of 16 crystals), and five elements' mean surface energies within 21% of measurement; compounds' are untested."}, "notes": ["The slab has no spin, so any moment that Ni would take up at the face is left out.", "The surface stress is rough: in our test on one face of a metal, it went from 0.8 to 1.9 N/m with the mesh and the thickness.", "The cut breaks 32.0 Nb–B (2.46 to 2.54 Å), 21.3 Nb–Ni (2.70 Å) and 10.7 Ni–B (2.05 Å) bonds per nm², for the two new faces together.", "The slab is bare and stoichiometric. A learned potential (PET-OMat) chose its cut and starting positions, from which r²SCAN relaxed it. A reconstruction may have been missed, and no other thickness was tried."], "values": {"surface_energy_J_per_m2": 2.87, "work_function_eV": 4.7, "tensile_surface_stress_averaged_over_directions_N_per_m": 3.1, "outer_atoms_move_out_from_slab_middle_A": {"B": -0.06}}, "structure": {"cell": {"a": 5.997, "b": 3.125, "c": 8.159}, "sites": [["Nb", "4c", 0.1321, 0.25, 0.1326], ["Ni", "4c", 0.4997, 0.25, 0.885], ["B", "4c", 0.1724, 0.25, 0.8314], ["B", "4c", 0.2391, 0.25, 0.4233]], "relaxed_in": "r²SCAN", "starting_structure": "a calculated one from the Materials Project", "slab": {"atoms": 32, "thickness_A": 16.3, "surface_cell": {"a": 3.13, "b": 6.0, "gamma": 90.0}}}, "ground_state": {"method": "r²SCAN", "program": "dft", "energy_above_hull_meV_per_atom": 0, "magnetic_order": "none"}, "run_times": {"this_property": ["The learned potential PET-OMat, first guess at the structure, which DFT may not use (16 atoms): 12 s on 4 vCPUs (AMD EPYC).", "The learned potential PET-OMat, screening and relaxations of candidate slabs, 4 runs (at most 112 atoms): from 39 s (1 face) to 2.2 min (13 faces) on 16 vCPUs, summing to 5.5 min.", "r²SCAN relaxation in a fixed cell, 4 runs (cell with vacuum): from 40 s (32 atoms, 84 k-points, 5 steps) to 67 s (64 atoms, 36 k-points, 7 steps) on 16 vCPUs (AMD EPYC), summing to 3.4 min.", "r²SCAN single point, 8 runs: from 16 s (16 atoms, 1,440 k-points) to 74 s (64 atoms, 72 k-points, cell with vacuum) on 16 vCPUs, summing to 5.8 min.", "Together these used 3.9 vCPU-hours.", "These runs were for 4 cuts of its faces together."]}}